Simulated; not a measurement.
{"formula": "Hf3Co2Au", "space_group": "P4/mmm", "property": "plasma frequency and Fermi velocity", "method": {"name": "r²SCAN", "program": "The DFT code and BoltzTraP2 26.3.1", "known_error": "In our tests on 28 metals, its plasma frequencies missed the measured ones by 13% in the median and were mostly too high, most of all in the magnets Fe and FeSn, at 1.7 and 2.6 times the measured."}, "notes": ["BoltzTraP2 interpolated the bands from 126 irreducible k-points. The sums over the Fermi surface are at 300 K, without spin–orbit coupling. The plasma frequency is Drude's, unscreened. All electrons are taken to have one mean free path λ, which isn't calculated. Correlations that make electrons heavier are left out.", "These are the figures of the magnetic order that is given, and can change much with that order.", "The remaining notes are on the crystal's structure and ground state.", "r²SCAN puts the magnetic metals Cr, Fe and Co too low in energy beside many of their compounds, so one that has been made can seem unstable, most of all where that element is among its competing phases.", "r²SCAN can give a metal moments that are too large, or that the real one lacks, and can choose the wrong order."], "caution": "The crystal's structure or ground state is in some doubt; see the notes after the results.", "structure": {"cell": {"a": 3.188, "c": 10.085}, "sites": [["Hf", "1a", 0, 0, 0], ["Hf", "2g", 0, 0, 0.3127], ["Co", "2h", 0.5, 0.5, 0.1564], ["Au", "1d", 0.5, 0.5, 0.5]], "relaxed_in": "r²SCAN", "starting_structure": "a calculated one from the Alexandria database"}, "values": {"plasma_frequency_eV": 3.56, "rms_fermi_velocity_1e5_m_per_s": 3.63, "resistivity_times_mean_free_path_1e-16_ohm_m2": 15.5, "lowest_plasma_frequency_eV": 1.27, "highest_plasma_frequency_eV": 4.27, "resistivity_times_mean_free_path_along_best_axis_1e-16_ohm_m2": 11.0, "resistivity_times_mean_free_path_along_worst_axis_1e-16_ohm_m2": 84.8}, "ground_state": {"method": "r²SCAN", "program": "dft", "energy_above_hull_meV_per_atom": 59, "magnetic_order": "antiferromagnetic", "kind_of_order_is_decided_in_this_method": false}, "notes_on_the_results": {"notes": ["The plasma frequency is 4.27 eV in the ab plane and 1.27 along c, with a root mean square of 3.56. On their own k-mesh, these sums have 0.63 states per eV and atom at the Fermi level.", "The resistivity times λ is 11.0 × 10⁻¹⁶ Ω m² in the ab plane and 84.8 along c, with a harmonic mean of 15.5.", "The remaining notes are on the crystal's structure and ground state.", "The magnetic order is undecided, since the lowest states are too close to rank with confidence."]}, "run_times": {"this_property": ["r²SCAN single point with band energies, 3 runs (12 atoms, 484 k-points, spin-polarised): from 36 s (bands at 57 k-points) to 62 s (bands at 320 k-points) on 16 vCPUs (AMD EPYC), summing to 2.3 min.", "BoltzTraP2, band interpolation and Boltzmann transport, 2 runs (12 atoms, 16 bands): 9 s (57 irreducible k-points) and 10 s (126 irreducible k-points) on 4 vCPUs (AMD EPYC).", "Together these used 39 vCPU-minutes."]}}